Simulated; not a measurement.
{"formula": "HoPtIn", "space_group": "P-62m", "property": "surface energy and work function", "of": {"face": "(1 0 -1 0)", "termination": "Ho, with Pt at 0.48 Å beneath it as cut"}, "method": {"name": "r²SCAN on a slab", "program": "our DFT code", "known_error": "In our r²SCAN tests, work functions were 0.2 eV too low on average and up to 0.7 (37 faces of 16 crystals), and five elements' mean surface energies within 21% of measurement; compounds' are untested."}, "notes": ["The surface stress is rough: in our test on one face of a metal, it went from 0.8 to 1.9 N/m with the mesh and the thickness.", "The cut breaks 13.7 Ho–In (3.17 Å), 13.7 Ho–Pt (3.00 Å) and 6.9 Pt–In (2.85 Å) bonds per nm², for the two new faces together.", "The slab is bare and stoichiometric. A learned potential (PET-OMat) chose its cut and starting positions, from which r²SCAN relaxed it. A reconstruction may have been missed, and no other thickness was tried.", "The values leave out spin–orbit coupling.", "The remaining notes are on the crystal's structure and ground state.", "Ho is calculated as trivalent, with its 4f electrons held in the core, so their moment and levels are left out. Its PAW file is pslibrary's, regenerated with an added f projector that was set by agreement with VASP.", "The ground state's values with spin–orbit coupling are our DFT code's without it, plus the changes that VASP finds in r²SCAN, since our DFT code can't add it with our PAW files that hold 4f electrons in the core."], "caution": "The crystal's structure or ground state is in some doubt; see the notes after the results.", "structure": {"cell": {"a": 7.611, "c": 3.823}, "sites": [["Ho", "3f", 0.4059, 0, 0], ["Pt", "1a", 0, 0, 0], ["Pt", "2d", "1/3", "2/3", 0.5], ["In", "3g", 0.7389, 0, 0.5]], "relaxed_in": "r²SCAN", "starting_structure": "a calculated one from the Materials Project", "slab": {"atoms": 18, "thickness_A": 13.2, "surface_cell": {"a": 3.82, "b": 7.61, "gamma": 90.0}}}, "values": {"surface_energy_J_per_m2": 1.44, "work_function_eV": 3.62, "tensile_surface_stress_averaged_over_directions_N_per_m": 1.1, "outer_atoms_move_out_from_slab_middle_A": {"Ho": -0.26}}, "ground_state": {"method": "r²SCAN", "program": "our DFT code", "energy_above_hull_meV_per_atom": 0, "magnetic_order_without_4f_moments": "none"}, "notes_on_the_results": {"notes": ["The remaining notes are on the crystal's structure and ground state.", "Learned potentials relaxed some other structures of this formula and put them higher, and DFT didn't calculate them, so one may still be lower."]}, "run_times": {"this_property": ["The learned potential PET-OMat, first guess at the structure, which DFT may not use (9 atoms): 11 s on 4 vCPUs (AMD EPYC).", "The learned potential PET-OMat, screening and relaxations of candidate slabs, 3 runs (at most 112 atoms): from 31 s (1 face) to 2.7 min (11 faces) on 16 vCPUs (AMD EPYC), summing to 4.5 min.", "Our DFT code, r²SCAN relaxation in a fixed cell, 3 runs (cell with vacuum): from 38 s (36 atoms, 25 k-points, 4 steps) to 58 s (27 atoms, 25 k-points, 4 steps) on 16 vCPUs, summing to 2.5 min.", "Our DFT code, r²SCAN single point, 4 runs: from 51 s (9 atoms, 1,088 k-points) to 2.7 min (36 atoms, 49 k-points, cell with vacuum) on 4 vCPUs, summing to 7.3 min.", "Our DFT code, r²SCAN single point, 2 runs (cell with vacuum): 60 s (18 atoms, 120 k-points) and 83 s (27 atoms, 64 k-points) on 16 vCPUs (Intel Xeon).", "Together these used 3.0 vCPU-hours.", "These runs were for 3 cuts of its faces together."]}}